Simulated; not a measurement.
{"formula": "LiMnH4P4O14", "space_group": "P-1", "property": "electric field gradients and quadrupole couplings", "method": {"name": "r²SCAN+U+rVV10 (U = 1.7 eV on Mn)", "program": "dft", "known_error": "In our tests on 74 crystals, none a known magnet or with a U, 83 quadrupole couplings lay typically 10% from the measured ones, but small ones can be far off, and in four salts with nearly degenerate d orbitals Fe's Mössbauer splittings were mostly 1.6 to 3 times too large."}, "notes": ["The gradients are for atoms at rest. Vzz is the tensor's principal value of largest size. A coupling is the size of eQVzz/h, for the isotope's tabulated quadrupole moment Q (Stone, IAEA, INDC(NDS)-0833, 2021). A site's number counts its element's sites in the structure's order.", "The gradients are those of the magnetic state, whose order, uneven filling of the orbitals or slight distortion can give a site a gradient or an asymmetry that the structure's symmetry forbids. Where it makes a site's atoms differ, the largest is given. An NQR line leaves out the hyperfine field of that order, which would split it.", "Our tests had no ²H. Where water or a CH₃, NH₃ or NH₄ group turns, a measured coupling is an average, and can be far smaller.", "The remaining notes are on the crystal's structure and ground state.", "In our tests on oxides, the gap in r²SCAN with a U missed measured ones by 0.5 eV on average, and was about as often too wide as too narrow.", "r²SCAN+U+rVV10 can choose the wrong magnetic order, or give one to a crystal that really has none."], "caution": "Some of these results are doubtful; see the notes after them.", "structure": {"cell": {"a": 5.317, "b": 6.747, "c": 7.509, "alpha": 85.64, "beta": 100.93, "gamma": 109.61}, "sites": [["Li", "1a", 0, 0, 0], ["Mn", "1e", 0.5, 0.5, 0], ["H", "2i", 0.1361, 0.1846, 0.4482], ["H", "2i", 0.3844, 0.0594, 0.3296], ["P", "2i", 0.0344, 0.6572, 0.7743], ["P", "2i", 0.4126, 0.7522, 0.3134], ["O", "2i", 0.0521, 0.819, 0.6152], ["O", "2i", 0.1056, 0.2993, 0.0833], ["O", "2i", 0.1351, 0.5654, 0.3137], ["O", "2i", 0.3203, 0.6573, 0.8381], ["O", "2i", 0.3135, 0.9422, 0.2398], ["O", "2i", 0.4367, 0.2157, 0.4963], ["O", "2i", 0.4315, 0.295, 0.8179]], "relaxed_in": "r²SCAN+U+rVV10 (U = 1.7 eV on Mn)", "starting_structure": "a calculated one from the Materials Project"}, "values": {"sites": {"Li": {"Vzz_1e21_V_per_m2": -0.26, "asymmetry": 0.95, "isotope": "7Li", "quadrupole_coupling_size_MHz": 0.255, "highest_NQR_line_MHz": 0.145}, "Mn": {"Vzz_1e21_V_per_m2": -2.15, "asymmetry": 0.51, "Vzz_axis": "at 75° to its shortest bond (to O)", "isotope": "55Mn", "quadrupole_coupling_size_MHz": 17.2, "highest_NQR_line_MHz": 4.92}, "H1": {"Vzz_1e21_V_per_m2": 2.28, "asymmetry": 0.12, "isotope": "2H", "quadrupole_coupling_size_MHz": 0.158, "highest_NQR_line_MHz": 0.123}, "H2": {"Vzz_1e21_V_per_m2": 2.68, "asymmetry": 0.16, "isotope": "2H", "quadrupole_coupling_size_MHz": 0.185, "highest_NQR_line_MHz": 0.146}, "P1": {"Vzz_1e21_V_per_m2": 5.38, "asymmetry": 0.4}, "P2": {"Vzz_1e21_V_per_m2": 4.95, "asymmetry": 0.83}, "O1": {"Vzz_1e21_V_per_m2": 11.0, "asymmetry": 0.83, "isotope": "17O", "quadrupole_coupling_size_MHz": 6.83, "highest_NQR_line_MHz": 1.86}, "O2": {"Vzz_1e21_V_per_m2": 8.27, "asymmetry": 0.42, "isotope": "17O", "quadrupole_coupling_size_MHz": 5.12, "highest_NQR_line_MHz": 1.49}, "O3": {"Vzz_1e21_V_per_m2": 14.0, "asymmetry": 0.24, "isotope": "17O", "quadrupole_coupling_size_MHz": 8.69, "highest_NQR_line_MHz": 2.58}, "O4": {"Vzz_1e21_V_per_m2": 10.3, "asymmetry": 0.41, "isotope": "17O", "quadrupole_coupling_size_MHz": 6.36, "highest_NQR_line_MHz": 1.85}, "O5": {"Vzz_1e21_V_per_m2": 11.4, "asymmetry": 0.99, "isotope": "17O", "quadrupole_coupling_size_MHz": 7.08, "highest_NQR_line_MHz": 1.87}, "O6": {"Vzz_1e21_V_per_m2": 8.94, "asymmetry": 0.19, "isotope": "17O", "quadrupole_coupling_size_MHz": 5.54, "highest_NQR_line_MHz": 1.65}, "O7": {"Vzz_1e21_V_per_m2": 10.1, "asymmetry": 0.56, "isotope": "17O", "quadrupole_coupling_size_MHz": 6.24, "highest_NQR_line_MHz": 1.78}}}, "ground_state": {"method": "r²SCAN+U+rVV10", "program": "dft", "energy_above_hull_meV_per_atom": 13, "magnetic_order": "antiferromagnetic"}, "notes_on_the_results": {"notes": ["By Löwdin's projections, Mn's d orbitals hold 4.92 electrons, and dxy + dx²−y² − (dxz + dyz)/2 − dz² is −0.40, with z along the axis of Vzz. These counts move charge from anions to cations, so they compare only between sites with like neighbours, and to about 0.03 electron. A positive imbalance makes Vzz more positive, but uneven p orbitals, which aren't counted, often outweigh it.", "Where the asymmetry is near 1, Vzz's sign and axis say little.", "The remaining notes are on the crystal's structure and ground state.", "The crystal's relaxation moved far from the starting structure.", "The electrons with a U may settle in several states, and this is the lowest that a search found in this cell."]}, "run_times": {"this_property": ["r²SCAN+U+rVV10 single point with electric field gradients (48 atoms, 96 k-points, spin-polarised): 1.8 min on 16 vCPUs (Intel Xeon).", "r²SCAN+U+rVV10 single point (48 atoms, 96 k-points, spin-polarised): 1.8 min on 16 vCPUs (Intel Xeon).", "Together these used 58 vCPU-minutes."]}}